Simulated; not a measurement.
{"material": "amorphous Al₀.₈Ca₀.₂O₁.₄ on 4H-SiC", "family": "amorphous insulators on GaN and silicon carbide", "design": {"channel": "4H-SiC", "host": "Al", "guest": "Ca", "share": 0.2, "nitrogen": 0}, "what": "one periodic stack of amorphous Al₀.₈Ca₀.₂O₁.₄ and 4H-SiC(0001), with two interfaces", "formula": "Al36Ca9C120H24O75Si120", "method": "Quenched from the melt with the learned potential PET-MAD, and partly relaxed in r²SCAN with the channel's inner planes held. The barriers use this stack's line-up, HSE06 edges for the channel, and dielectric-dependent PBE0 edges for the vibrating glass. The channel is two mirrored halves, whose backs are capped with hydrogen and face each other across a gap.", "check_against_measurements": {"summary": "Barriers for holes were compared with 18 photoemission values from three groups, mostly of simple oxides on GaN. A change of insulator within one group's values was 0.63 eV off, against 1.03 eV for predicting no change, but among the metal oxides alone it was hardly better than predicting no change. Barriers for electrons failed the same check (1.6 eV off, no better than no change), and oxynitrides, the interface's own dipole and the other properties are unchecked.", "properties": {"barrier for holes": {"bar": "missed, with an error in a change of 0.63 eV, where 0.5 was allowed and predicting no change gives 1.03", "least_change_taken_as_resolved": "0.65 eV"}}, "failed": {"barrier for electrons": "an error in a change of 1.63 eV, against a bar of 0.50 and 1.60 for predicting no change"}}, "known_limit": "Against 12 measured cases on GaN and SiC, ten of this method's conduction edges were within about 0.8 eV, as often high as low. MgO's was about 3 eV too low, and that of an oxide of Al and Ti 1.5 eV too high. So a change in the barrier for electrons between insulators was no better than predicting none.", "caveats": ["By our own rule, a cell is partly crystallised if its cations' strongest Bragg peak is over half a perfect crystal's. Glassy ones have 0.15 to 0.4 of it, and some lie between.", "The hybrid's gaps of these glasses can miss those of real films by about 2 eV either way. Silica's is 9.9 eV against a measured 8.9 (Afanas'ev and Stesmans, 2000), and MgO's barriers on GaN are 2.3 eV for holes and 0.1 for electrons, against a measured 1.2 and 2.8 (Supardan and colleagues, 2019)."], "against_photoemission": "This very pair wasn't compared. In the check's Al₂O₃ on 4H-SiC, the insulator's conduction edge over the channel's valence edge is 0.82 eV below one group's measured value, and the barrier for holes is 0.71 eV above one group's measured value. This design may miss by another amount.", "quench_ps": 13.8, "partly_crystallised": false, "strongest_bragg_peak_of_the_cations": 0.192, "barriers_ev": {"electrons": 1.725, "holes": 2.126}, "r2scan_gap_at_one_k_point_ev": 2.715, "largest_force_left_ev_angstrom": 0.123, "structure_from_learned_potential": {"lattice_angstrom": [[9.228, 5.328, 0.0], [-9.228, 5.328, 0.0], [0.0, 0.0, 44.41]], "sites_fractional": [["Si", 0.9958, 0.4984, 0.6167], ["Si", 0.1656, 0.8289, 0.6181], ["Si", 0.9982, 0.0056, 0.6168], ["Si", 0.1666, 0.3388, 0.6161], ["Si", 0.3282, 0.6672, 0.6157], ["Si", 0.332, 0.1669, 0.6183], ["Si", 0.4937, 0.5007, 0.6171], ["Si", 0.6639, 0.8358, 0.6156], ["Si", 0.4965, 0.0032, 0.6185], ["Si", 0.6636, 0.3316, 0.6176], ["Si", 0.8303, 0.6711, 0.618], ["Si", 0.8324, 0.1685, 0.6165], ["C", 0.1619, 0.6638, 0.6018], ["C", 0.3302, 0.0003, 0.6037], ["C", 0.1667, 0.1698, 0.6039], ["C", 0.3311, 0.5024, 0.6019], ["C", 0.4963, 0.8359, 0.6037], ["C", 0.4981, 0.334, 0.6039], ["C", 0.6629, 0.6669, 0.6029], ["C", 0.832, 0.0023, 0.6021], ["C", 0.6649, 0.1669, 0.6031], ["C", 0.8296, 0.5017, 0.6043], ["C", 0.9995, 0.8368, 0.6043], ["C", 0.9981, 0.3339, 0.6023], ["Si", 0.1657, 0.6659, 0.56], ["Si", 0.3328, 0.0, 0.5609], ["Si", 0.1668, 0.1669, 0.5606], ["Si", 0.3328, 0.5004, 0.5598], ["Si", 0.4992, 0.8341, 0.5605], ["Si", 0.4998, 0.3332, 0.5608], ["Si", 0.666, 0.6664, 0.5604], ["Si", 0.8333, 0.0005, 0.5599], ["Si", 0.6661, 0.1665, 0.5605], ["Si", 0.8325, 0.5004, 0.5608], ["Si", 0.0, 0.834, 0.5609], ["Si", 0.9998, 0.3336, 0.56], ["C", 0.1667, 0.5, 0.5463], ["C", 0.3333, 0.8333, 0.5463], ["C", 0.1667, 1.0, 0.5463], ["C", 0.3333, 0.3333, 0.5463], ["C", 0.5, 0.6667, 0.5463], ["C", 0.5, 0.1667, 0.5463], ["C", 0.6667, 0.5, 0.5463], ["C", 0.8333, 0.8333, 0.5463], ["C", 0.6667, 1.0, 0.5463], ["C", 0.8333, 0.3333, 0.5463], ["C", 0.0, 0.6667, 0.5463], ["C", 0.0, 0.1667, 0.5463], ["Si", 0.1667, 0.5, 0.5037], ["Si", 0.3333, 0.8333, 0.5037], ["Si", 0.1667, 1.0, 0.5037], ["Si", 0.3333, 0.3333, 0.5037], ["Si", 0.5, 0.6667, 0.5037], ["Si", 0.5, 0.1667, 0.5037], ["Si", 0.6667, 0.5, 0.5037], ["Si", 0.8333, 0.8333, 0.5037], ["Si", 0.6667, 1.0, 0.5037], ["Si", 0.8333, 0.3333, 0.5037], ["Si", 0.0, 0.6667, 0.5037], ["Si", 0.0, 0.1667, 0.5037], ["C", 0.1667, 0.6667, 0.4895], ["C", 0.3333, 0.0, 0.4895], ["C", 0.1667, 0.1667, 0.4895], ["C", 0.3333, 0.5, 0.4895], ["C", 0.5, 0.8333, 0.4895], ["C", 0.5, 0.3333, 0.4895], ["C", 0.6667, 0.6667, 0.4895], ["C", 0.8333, 0.0, 0.4895], ["C", 0.6667, 0.1667, 0.4895], ["C", 0.8333, 0.5, 0.4895], ["C", 0.0, 0.8333, 0.4895], ["C", 0.0, 0.3333, 0.4895], ["Si", 0.1667, 0.6667, 0.447], ["Si", 0.3333, 0.0, 0.447], ["Si", 0.1667, 0.1667, 0.447], ["Si", 0.3333, 0.5, 0.447], ["Si", 0.5, 0.8333, 0.447], ["Si", 0.5, 0.3333, 0.447], ["Si", 0.6667, 0.6667, 0.447], ["Si", 0.8333, 0.0, 0.447], ["Si", 0.6667, 0.1667, 0.447], ["Si", 0.8333, 0.5, 0.447], ["Si", 0.0, 0.8333, 0.447], ["Si", 0.0, 0.3333, 0.447], ["C", 1.0, 0.5, 0.4329], ["C", 0.1667, 0.8333, 0.4329], ["C", 0.0, 0.0, 0.4329], ["C", 0.1667, 0.3333, 0.4329], ["C", 0.3333, 0.6667, 0.4329], ["C", 0.3333, 0.1667, 0.4329], ["C", 0.5, 0.5, 0.4329], ["C", 0.6667, 0.8333, 0.4329], ["C", 0.5, 1.0, 0.4329], ["C", 0.6667, 0.3333, 0.4329], ["C", 0.8333, 0.6667, 0.4329], ["C", 0.8333, 0.1667, 0.4329], ["Si", 1.0, 0.5, 0.3903], ["Si", 0.1667, 0.8333, 0.3903], ["Si", 0.0, 0.0, 0.3903], ["Si", 0.1667, 0.3333, 0.3903], ["Si", 0.3333, 0.6667, 0.3903], ["Si", 0.3333, 0.1667, 0.3903], ["Si", 0.5, 0.5, 0.3903], ["Si", 0.6667, 0.8333, 0.3903], ["Si", 0.5, 1.0, 0.3903], ["Si", 0.6667, 0.3333, 0.3903], ["Si", 0.8333, 0.6667, 0.3903], ["Si", 0.8333, 0.1667, 0.3903], ["C", 0.1667, 0.6667, 0.3761], ["C", 0.3333, 0.0, 0.3761], ["C", 0.1667, 0.1667, 0.3761], ["C", 0.3333, 0.5, 0.3761], ["C", 0.5, 0.8333, 0.3761], ["C", 0.5, 0.3333, 0.3761], ["C", 0.6667, 0.6667, 0.3761], ["C", 0.8333, 0.0, 0.3761], ["C", 0.6667, 0.1667, 0.3761], ["C", 0.8333, 0.5, 0.3761], ["C", 0.0, 0.8333, 0.3761], ["C", 0.0, 0.3333, 0.3761], ["H", 0.1667, 0.6667, 0.352], ["H", 0.3333, 0.0, 0.352], ["H", 0.1667, 0.1667, 0.352], ["H", 0.3333, 0.5, 0.352], ["H", 0.5, 0.8333, 0.352], ["H", 0.5, 0.3333, 0.352], ["H", 0.6667, 0.6667, 0.352], ["H", 0.8333, 0.0, 0.352], ["H", 0.6667, 0.1667, 0.352], ["H", 0.8333, 0.5, 0.352], ["H", 0.0, 0.8333, 0.352], ["H", 0.0, 0.3333, 0.352], ["Si", 0.009, 0.5038, 0.9988], ["Si", 0.1704, 0.8381, 0.001], ["Si", 0.0014, 0.0049, 0.0006], ["Si", 0.1711, 0.3389, 0.0001], ["Si", 0.3374, 0.6722, 0.0012], ["Si", 0.3348, 0.1721, 0.0], ["Si", 0.5025, 0.5052, 0.0014], ["Si", 0.6685, 0.8398, 0.0005], ["Si", 0.4974, 0.004, 0.001], ["Si", 0.6656, 0.3375, 0.9994], ["Si", 0.8346, 0.668, 1.0], ["Si", 0.8325, 0.1681, 0.9996], ["C", 0.1701, 0.6709, 0.0143], ["C", 0.3333, 0.0051, 0.0148], ["C", 0.1681, 0.1704, 0.0139], ["C", 0.3364, 0.5052, 0.0149], ["C", 0.5019, 0.8391, 0.0147], ["C", 0.5013, 0.3378, 0.0146], ["C", 0.6699, 0.6717, 0.014], ["C", 0.835, 0.0036, 0.0143], ["C", 0.6661, 0.1707, 0.0136], ["C", 0.8369, 0.5016, 0.0126], ["C", 0.0007, 0.8356, 0.0139], ["C", 0.0014, 0.3349, 0.0135], ["Si", 0.167, 0.6671, 0.0569], ["Si", 0.3333, 0.001, 0.0571], ["Si", 0.1669, 0.1673, 0.0567], ["Si", 0.3337, 0.5007, 0.0571], ["Si", 0.5003, 0.8344, 0.0571], ["Si", 0.5002, 0.3339, 0.0569], ["Si", 0.6674, 0.6677, 0.0568], ["Si", 0.8337, 0.0007, 0.0568], ["Si", 0.6666, 0.1676, 0.0565], ["Si", 0.834, 0.4999, 0.0562], ["Si", 0.9998, 0.8335, 0.0568], ["Si", 0.0001, 0.3335, 0.0564], ["C", 0.1667, 0.5, 0.0707], ["C", 0.3333, 0.8333, 0.0707], ["C", 0.1667, 1.0, 0.0707], ["C", 0.3333, 0.3333, 0.0707], ["C", 0.5, 0.6667, 0.0707], ["C", 0.5, 0.1667, 0.0707], ["C", 0.6667, 0.5, 0.0707], ["C", 0.8333, 0.8333, 0.0707], ["C", 0.6667, 1.0, 0.0707], ["C", 0.8333, 0.3333, 0.0707], ["C", 0.0, 0.6667, 0.0707], ["C", 0.0, 0.1667, 0.0707], ["Si", 0.1667, 0.5, 0.1134], ["Si", 0.3333, 0.8333, 0.1134], ["Si", 0.1667, 1.0, 0.1134], ["Si", 0.3333, 0.3333, 0.1134], ["Si", 0.5, 0.6667, 0.1134], ["Si", 0.5, 0.1667, 0.1134], ["Si", 0.6667, 0.5, 0.1134], ["Si", 0.8333, 0.8333, 0.1134], ["Si", 0.6667, 1.0, 0.1134], ["Si", 0.8333, 0.3333, 0.1134], ["Si", 0.0, 0.6667, 0.1134], ["Si", 0.0, 0.1667, 0.1134], ["C", 0.1667, 0.6667, 0.1276], ["C", 0.3333, 0.0, 0.1276], ["C", 0.1667, 0.1667, 0.1276], ["C", 0.3333, 0.5, 0.1276], ["C", 0.5, 0.8333, 0.1276], ["C", 0.5, 0.3333, 0.1276], ["C", 0.6667, 0.6667, 0.1276], ["C", 0.8333, 0.0, 0.1276], ["C", 0.6667, 0.1667, 0.1276], ["C", 0.8333, 0.5, 0.1276], ["C", 0.0, 0.8333, 0.1276], ["C", 0.0, 0.3333, 0.1276], ["Si", 0.1667, 0.6667, 0.1701], ["Si", 0.3333, 0.0, 0.1701], ["Si", 0.1667, 0.1667, 0.1701], ["Si", 0.3333, 0.5, 0.1701], ["Si", 0.5, 0.8333, 0.1701], ["Si", 0.5, 0.3333, 0.1701], ["Si", 0.6667, 0.6667, 0.1701], ["Si", 0.8333, 0.0, 0.1701], ["Si", 0.6667, 0.1667, 0.1701], ["Si", 0.8333, 0.5, 0.1701], ["Si", 0.0, 0.8333, 0.1701], ["Si", 0.0, 0.3333, 0.1701], ["C", 1.0, 0.5, 0.1841], ["C", 0.1667, 0.8333, 0.1841], ["C", 0.0, 0.0, 0.1841], ["C", 0.1667, 0.3333, 0.1841], ["C", 0.3333, 0.6667, 0.1841], ["C", 0.3333, 0.1667, 0.1841], ["C", 0.5, 0.5, 0.1841], ["C", 0.6667, 0.8333, 0.1841], ["C", 0.5, 1.0, 0.1841], ["C", 0.6667, 0.3333, 0.1841], ["C", 0.8333, 0.6667, 0.1841], ["C", 0.8333, 0.1667, 0.1841], ["Si", 1.0, 0.5, 0.2268], ["Si", 0.1667, 0.8333, 0.2268], ["Si", 0.0, 0.0, 0.2268], ["Si", 0.1667, 0.3333, 0.2268], ["Si", 0.3333, 0.6667, 0.2268], ["Si", 0.3333, 0.1667, 0.2268], ["Si", 0.5, 0.5, 0.2268], ["Si", 0.6667, 0.8333, 0.2268], ["Si", 0.5, 1.0, 0.2268], ["Si", 0.6667, 0.3333, 0.2268], ["Si", 0.8333, 0.6667, 0.2268], ["Si", 0.8333, 0.1667, 0.2268], ["C", 0.1667, 0.6667, 0.241], ["C", 0.3333, 0.0, 0.241], ["C", 0.1667, 0.1667, 0.241], ["C", 0.3333, 0.5, 0.241], ["C", 0.5, 0.8333, 0.241], ["C", 0.5, 0.3333, 0.241], ["C", 0.6667, 0.6667, 0.241], ["C", 0.8333, 0.0, 0.241], ["C", 0.6667, 0.1667, 0.241], ["C", 0.8333, 0.5, 0.241], ["C", 0.0, 0.8333, 0.241], ["C", 0.0, 0.3333, 0.241], ["H", 0.1667, 0.6667, 0.2651], ["H", 0.3333, 0.0, 0.2651], ["H", 0.1667, 0.1667, 0.2651], ["H", 0.3333, 0.5, 0.2651], ["H", 0.5, 0.8333, 0.2651], ["H", 0.5, 0.3333, 0.2651], ["H", 0.6667, 0.6667, 0.2651], ["H", 0.8333, 0.0, 0.2651], ["H", 0.6667, 0.1667, 0.2651], ["H", 0.8333, 0.5, 0.2651], ["H", 0.0, 0.8333, 0.2651], ["H", 0.0, 0.3333, 0.2651], ["O", 0.8477, 0.181, 0.6537], ["Ca", 0.2272, 0.6096, 0.8108], ["O", 0.1946, 0.8706, 0.7599], ["Al", 0.145, 0.6366, 0.6732], ["O", 0.6334, 0.6611, 0.9166], ["O", 0.5182, 0.8507, 0.9206], ["Ca", 0.6409, 0.5328, 0.6911], ["Al", 0.5077, 0.685, 0.9395], ["O", 0.728, 0.0246, 0.7371], ["Al", 0.5033, 0.1662, 0.6788], ["Ca", 0.5921, 0.922, 0.6911], ["O", 0.0023, 0.9917, 0.9633], ["Al", 0.5624, 0.523, 0.8277], ["Al", 0.938, 0.5777, 0.7265], ["O", 0.1912, 0.3524, 0.9639], ["O", 0.3102, 0.5327, 0.7642], ["O", 0.885, 0.2825, 0.8087], ["Al", 0.6921, 0.0111, 0.9373], ["Ca", 0.2097, 0.3806, 0.8749], ["Al", 0.0165, 0.2455, 0.8214], ["O", 0.3427, 0.1678, 0.6554], ["O", 0.8317, 0.8976, 0.8565], ["O", 0.5943, 0.7517, 0.7574], ["Al", 0.0073, 0.8296, 0.949], ["O", 0.9545, 0.9486, 0.7561], ["Al", 0.2353, 0.858, 0.7199], ["O", 0.657, 0.154, 0.9202], ["O", 0.8809, 0.6679, 0.7495], ["O", 0.6777, 0.8468, 0.6523], ["Ca", 0.8351, 0.7168, 0.8841], ["O", 0.9528, 0.808, 0.8082], ["Al", 0.5697, 0.7914, 0.7952], ["O", 0.3415, 0.5206, 0.9211], ["Al", 0.0709, 0.1338, 0.7663], ["O", 0.8418, 0.6709, 0.962], ["O", 0.824, 0.6913, 0.6548], ["O", 0.024, 0.0969, 0.8061], ["O", 0.4254, 0.8319, 0.7969], ["O", 0.0201, 0.4994, 0.7481], ["O", 0.2669, 0.6276, 0.8601], ["O", 0.2197, 0.7176, 0.9172], ["O", 0.0927, 0.704, 0.7053], ["O", 0.1679, 0.7979, 0.6534], ["O", 0.0048, 0.888, 0.9134], ["O", 0.7358, 0.4836, 0.905], ["Al", 0.3636, 0.8734, 0.9329], ["Al", 0.8817, 0.9266, 0.8182], ["Al", 0.4924, 0.1786, 0.9396], ["O", 0.9456, 0.2882, 0.701], ["Ca", 0.8536, 0.3693, 0.9273], ["O", 0.0664, 0.4606, 0.9036], ["Al", 0.9234, 0.6423, 0.828], ["O", 0.8172, 0.1527, 0.9634], ["Al", 0.3361, 0.5216, 0.6754], ["O", 0.6413, 0.0135, 0.8647], ["O", 0.6567, 0.8443, 0.9637], ["O", 0.6608, 0.3152, 0.655], ["O", 0.7779, 0.8323, 0.7055], ["O", 0.039, 0.2733, 0.7585], ["O", 0.3137, 0.6544, 0.6532], ["O", 0.478, 0.3341, 0.9194], ["Al", 0.0031, 0.8165, 0.7692], ["Al", 0.3793, 0.9039, 0.7671], ["O", 0.1707, 0.3468, 0.6535], ["O", 0.7418, 0.3147, 0.7627], ["Al", 0.7713, 0.8889, 0.7419], ["O", 0.7366, 0.9428, 0.8024], ["O", 0.5107, 0.516, 0.964], ["O", 0.2603, 0.2238, 0.766], ["O", 0.1356, 0.1897, 0.7019], ["Al", 0.8316, 0.8498, 0.6692], ["O", 0.4836, 0.423, 0.7953], ["Al", 0.3134, 0.3365, 0.9367], ["O", 0.4706, 0.4986, 0.6535], ["Al", 0.4199, 0.6597, 0.7373], ["O", 0.9922, 0.4907, 0.6539], ["O", 0.2, 0.524, 0.7005], ["O", 0.6508, 0.3414, 0.962], ["Ca", 0.502, 0.7188, 0.873], ["O", 0.5136, 0.0816, 0.7644], ["O", 0.0349, 0.5075, 0.9624], ["Al", 0.189, 0.5458, 0.9359], ["O", 0.1693, 0.2122, 0.9135], ["O", 0.8409, 0.0347, 0.9124], ["O", 0.5693, 0.2313, 0.864], ["O", 0.0139, 0.6697, 0.863], ["O", 0.3462, 0.1853, 0.963], ["Al", 0.2839, 0.1729, 0.6943], ["O", 0.1999, 0.3832, 0.8176], ["Al", 0.6789, 0.1551, 0.7412], ["Al", 0.9113, 0.4092, 0.7804], ["O", 0.3457, 0.6776, 0.9639], ["O", 0.3964, 0.029, 0.911], ["O", 0.4985, 0.0162, 0.6554], ["Ca", 0.4989, 0.2884, 0.7571], ["O", 0.7403, 0.5679, 0.8378], ["Al", 0.08, 0.3946, 0.7286], ["O", 0.4806, 0.0071, 0.9637], ["O", 0.6452, 0.1693, 0.7022], ["O", 0.8115, 0.4633, 0.7013], ["O", 0.9924, 0.5684, 0.8031], ["O", 0.3164, 0.0271, 0.7039], ["Al", 0.8151, 0.3216, 0.6808], ["O", 0.1679, 0.8435, 0.9639], ["O", 0.4716, 0.6159, 0.7037], ["O", 0.4682, 0.2974, 0.7041], ["O", 0.9821, 0.0155, 0.6549], ["O", 0.4768, 0.453, 0.8631], ["O", 0.9716, 0.2023, 0.8594], ["Al", 0.0178, 0.2067, 0.6758], ["Al", 0.3073, 0.3885, 0.7855], ["Al", 0.1327, 0.6287, 0.8825], ["O", 0.3773, 0.813, 0.7318], ["Al", 0.5561, 0.0919, 0.8863], ["O", 0.532, 0.6705, 0.8242], ["Al", 0.8214, 0.0439, 0.8724], ["Al", 0.5712, 0.3791, 0.8816], ["Ca", 0.6556, 0.1166, 0.8151], ["Al", 0.0134, 0.0545, 0.9231], ["Al", 0.642, 0.5138, 0.9354]]}, "structure_after_r2scan": {"lattice_angstrom": [[9.228, 5.328, 0.0], [-9.228, 5.328, 0.0], [0.0, 0.0, 44.41]], "sites_fractional": [["Si", 0.996, 0.4954, 0.6166], ["Si", 0.1657, 0.8257, 0.6181], ["Si", 0.9979, 0.0022, 0.6166], ["Si", 0.1664, 0.3352, 0.6159], ["Si", 0.3286, 0.6639, 0.6158], ["Si", 0.332, 0.1635, 0.6183], ["Si", 0.4938, 0.4977, 0.6169], ["Si", 0.6644, 0.8328, 0.6156], ["Si", 0.4971, 0.0002, 0.6184], ["Si", 0.6638, 0.3287, 0.6176], ["Si", 0.8303, 0.6677, 0.6177], ["Si", 0.8323, 0.1656, 0.6162], ["C", 0.1625, 0.6612, 0.6018], ["C", 0.3303, 0.9972, 0.6037], ["C", 0.1666, 0.1666, 0.6038], ["C", 0.3311, 0.4996, 0.6018], ["C", 0.4966, 0.8328, 0.6037], ["C", 0.4982, 0.3313, 0.6039], ["C", 0.6628, 0.664, 0.6027], ["C", 0.8318, 0.9996, 0.6019], ["C", 0.665, 0.1644, 0.6029], ["C", 0.8298, 0.499, 0.6042], ["C", 0.9999, 0.8339, 0.6042], ["C", 0.9983, 0.3314, 0.6021], ["Si", 0.1658, 0.6655, 0.5601], ["Si", 0.3327, 0.9995, 0.561], ["Si", 0.1668, 0.1663, 0.5607], ["Si", 0.3328, 0.5, 0.5599], ["Si", 0.4992, 0.8336, 0.5607], ["Si", 0.4998, 0.3329, 0.5609], ["Si", 0.6659, 0.6658, 0.5604], ["Si", 0.8332, 0.0002, 0.56], ["Si", 0.6662, 0.1661, 0.5605], ["Si", 0.8324, 0.4999, 0.5609], ["Si", 0.0003, 0.8337, 0.561], ["Si", 0.9999, 0.3333, 0.5601], ["C", 0.1667, 0.5, 0.5463], ["C", 0.3333, 0.8333, 0.5463], ["C", 0.1667, 1.0, 0.5463], ["C", 0.3333, 0.3333, 0.5463], ["C", 0.5, 0.6667, 0.5463], ["C", 0.5, 0.1667, 0.5463], ["C", 0.6667, 0.5, 0.5463], ["C", 0.8333, 0.8333, 0.5463], ["C", 0.6667, 1.0, 0.5463], ["C", 0.8333, 0.3333, 0.5463], ["C", 0.0, 0.6667, 0.5463], ["C", 0.0, 0.1667, 0.5463], ["Si", 0.1667, 0.5, 0.5037], ["Si", 0.3333, 0.8333, 0.5037], ["Si", 0.1667, 1.0, 0.5037], ["Si", 0.3333, 0.3333, 0.5037], ["Si", 0.5, 0.6667, 0.5037], ["Si", 0.5, 0.1667, 0.5037], ["Si", 0.6667, 0.5, 0.5037], ["Si", 0.8333, 0.8333, 0.5037], ["Si", 0.6667, 1.0, 0.5037], ["Si", 0.8333, 0.3333, 0.5037], ["Si", 0.0, 0.6667, 0.5037], ["Si", 0.0, 0.1667, 0.5037], ["C", 0.1667, 0.6667, 0.4895], ["C", 0.3333, 0.0, 0.4895], ["C", 0.1667, 0.1667, 0.4895], ["C", 0.3333, 0.5, 0.4895], ["C", 0.5, 0.8333, 0.4895], ["C", 0.5, 0.3333, 0.4895], ["C", 0.6667, 0.6667, 0.4895], ["C", 0.8333, 0.0, 0.4895], ["C", 0.6667, 0.1667, 0.4895], ["C", 0.8333, 0.5, 0.4895], ["C", 0.0, 0.8333, 0.4895], ["C", 0.0, 0.3333, 0.4895], ["Si", 0.1667, 0.6667, 0.447], ["Si", 0.3333, 0.0, 0.447], ["Si", 0.1667, 0.1667, 0.447], ["Si", 0.3333, 0.5, 0.447], ["Si", 0.5, 0.8333, 0.447], ["Si", 0.5, 0.3333, 0.447], ["Si", 0.6667, 0.6667, 0.447], ["Si", 0.8333, 0.0, 0.447], ["Si", 0.6667, 0.1667, 0.447], ["Si", 0.8333, 0.5, 0.447], ["Si", 0.0, 0.8333, 0.447], ["Si", 0.0, 0.3333, 0.447], ["C", 1.0, 0.5, 0.4329], ["C", 0.1667, 0.8333, 0.4329], ["C", 0.0, 0.0, 0.4329], ["C", 0.1667, 0.3333, 0.4329], ["C", 0.3333, 0.6667, 0.4329], ["C", 0.3333, 0.1667, 0.4329], ["C", 0.5, 0.5, 0.4329], ["C", 0.6667, 0.8333, 0.4329], ["C", 0.5, 1.0, 0.4329], ["C", 0.6667, 0.3333, 0.4329], ["C", 0.8333, 0.6667, 0.4329], ["C", 0.8333, 0.1667, 0.4329], ["Si", 1.0, 0.5, 0.3903], ["Si", 0.1667, 0.8333, 0.3903], ["Si", 0.0, 0.0, 0.3903], ["Si", 0.1667, 0.3333, 0.3903], ["Si", 0.3333, 0.6667, 0.3903], ["Si", 0.3333, 0.1667, 0.3903], ["Si", 0.5, 0.5, 0.3903], ["Si", 0.6667, 0.8333, 0.3903], ["Si", 0.5, 1.0, 0.3903], ["Si", 0.6667, 0.3333, 0.3903], ["Si", 0.8333, 0.6667, 0.3903], ["Si", 0.8333, 0.1667, 0.3903], ["C", 0.1667, 0.6667, 0.3761], ["C", 0.3333, 0.0, 0.3761], ["C", 0.1667, 0.1667, 0.3761], ["C", 0.3333, 0.5, 0.3761], ["C", 0.5, 0.8333, 0.3761], ["C", 0.5, 0.3333, 0.3761], ["C", 0.6667, 0.6667, 0.3761], ["C", 0.8333, 0.0, 0.3761], ["C", 0.6667, 0.1667, 0.3761], ["C", 0.8333, 0.5, 0.3761], ["C", 0.0, 0.8333, 0.3761], ["C", 0.0, 0.3333, 0.3761], ["H", 0.1667, 0.6667, 0.352], ["H", 0.3333, 0.0, 0.352], ["H", 0.1667, 0.1667, 0.352], ["H", 0.3333, 0.5, 0.352], ["H", 0.5, 0.8333, 0.352], ["H", 0.5, 0.3333, 0.352], ["H", 0.6667, 0.6667, 0.352], ["H", 0.8333, 0.0, 0.352], ["H", 0.6667, 0.1667, 0.352], ["H", 0.8333, 0.5, 0.352], ["H", 0.0, 0.8333, 0.352], ["H", 0.0, 0.3333, 0.352], ["Si", 0.0091, 0.5013, 0.9987], ["Si", 0.1703, 0.8351, 0.0009], ["Si", 0.0014, 0.0021, 0.0005], ["Si", 0.171, 0.3371, 0.9997], ["Si", 0.3379, 0.6695, 0.0011], ["Si", 0.3349, 0.1694, 0.9999], ["Si", 0.5027, 0.5023, 0.0014], ["Si", 0.6689, 0.8369, 0.0005], ["Si", 0.4975, 0.001, 0.0008], ["Si", 0.6659, 0.3344, 0.9994], ["Si", 0.8341, 0.6648, 1.0], ["Si", 0.8327, 0.1652, 0.9995], ["C", 0.1705, 0.6687, 0.0143], ["C", 0.3335, 0.0026, 0.0147], ["C", 0.1681, 0.1685, 0.0136], ["C", 0.3366, 0.5026, 0.0148], ["C", 0.5023, 0.8366, 0.0146], ["C", 0.5014, 0.3352, 0.0145], ["C", 0.6698, 0.6691, 0.014], ["C", 0.8354, 0.0011, 0.0143], ["C", 0.6662, 0.1679, 0.0135], ["C", 0.837, 0.4992, 0.0126], ["C", 0.0005, 0.8332, 0.0139], ["C", 0.0013, 0.3324, 0.0134], ["Si", 0.1672, 0.6668, 0.0567], ["Si", 0.3333, 0.0006, 0.0569], ["Si", 0.1668, 0.167, 0.0564], ["Si", 0.3337, 0.5003, 0.0569], ["Si", 0.5002, 0.834, 0.0569], ["Si", 0.5001, 0.3334, 0.0568], ["Si", 0.6674, 0.6673, 0.0567], ["Si", 0.8337, 0.0003, 0.0567], ["Si", 0.6665, 0.1671, 0.0563], ["Si", 0.834, 0.4994, 0.056], ["Si", 0.9998, 0.8331, 0.0566], ["Si", 0.0, 0.3329, 0.0562], ["C", 0.1667, 0.5, 0.0707], ["C", 0.3333, 0.8333, 0.0707], ["C", 0.1667, 1.0, 0.0707], ["C", 0.3333, 0.3333, 0.0707], ["C", 0.5, 0.6667, 0.0707], ["C", 0.5, 0.1667, 0.0707], ["C", 0.6667, 0.5, 0.0707], ["C", 0.8333, 0.8333, 0.0707], ["C", 0.6667, 1.0, 0.0707], ["C", 0.8333, 0.3333, 0.0707], ["C", 0.0, 0.6667, 0.0707], ["C", 0.0, 0.1667, 0.0707], ["Si", 0.1667, 0.5, 0.1134], ["Si", 0.3333, 0.8333, 0.1134], ["Si", 0.1667, 1.0, 0.1134], ["Si", 0.3333, 0.3333, 0.1134], ["Si", 0.5, 0.6667, 0.1134], ["Si", 0.5, 0.1667, 0.1134], ["Si", 0.6667, 0.5, 0.1134], ["Si", 0.8333, 0.8333, 0.1134], ["Si", 0.6667, 1.0, 0.1134], ["Si", 0.8333, 0.3333, 0.1134], ["Si", 0.0, 0.6667, 0.1134], ["Si", 0.0, 0.1667, 0.1134], ["C", 0.1667, 0.6667, 0.1276], ["C", 0.3333, 0.0, 0.1276], ["C", 0.1667, 0.1667, 0.1276], ["C", 0.3333, 0.5, 0.1276], ["C", 0.5, 0.8333, 0.1276], ["C", 0.5, 0.3333, 0.1276], ["C", 0.6667, 0.6667, 0.1276], ["C", 0.8333, 0.0, 0.1276], ["C", 0.6667, 0.1667, 0.1276], ["C", 0.8333, 0.5, 0.1276], ["C", 0.0, 0.8333, 0.1276], ["C", 0.0, 0.3333, 0.1276], ["Si", 0.1667, 0.6667, 0.1701], ["Si", 0.3333, 0.0, 0.1701], ["Si", 0.1667, 0.1667, 0.1701], ["Si", 0.3333, 0.5, 0.1701], ["Si", 0.5, 0.8333, 0.1701], ["Si", 0.5, 0.3333, 0.1701], ["Si", 0.6667, 0.6667, 0.1701], ["Si", 0.8333, 0.0, 0.1701], ["Si", 0.6667, 0.1667, 0.1701], ["Si", 0.8333, 0.5, 0.1701], ["Si", 0.0, 0.8333, 0.1701], ["Si", 0.0, 0.3333, 0.1701], ["C", 1.0, 0.5, 0.1841], ["C", 0.1667, 0.8333, 0.1841], ["C", 0.0, 0.0, 0.1841], ["C", 0.1667, 0.3333, 0.1841], ["C", 0.3333, 0.6667, 0.1841], ["C", 0.3333, 0.1667, 0.1841], ["C", 0.5, 0.5, 0.1841], ["C", 0.6667, 0.8333, 0.1841], ["C", 0.5, 1.0, 0.1841], ["C", 0.6667, 0.3333, 0.1841], ["C", 0.8333, 0.6667, 0.1841], ["C", 0.8333, 0.1667, 0.1841], ["Si", 1.0, 0.5, 0.2268], ["Si", 0.1667, 0.8333, 0.2268], ["Si", 0.0, 0.0, 0.2268], ["Si", 0.1667, 0.3333, 0.2268], ["Si", 0.3333, 0.6667, 0.2268], ["Si", 0.3333, 0.1667, 0.2268], ["Si", 0.5, 0.5, 0.2268], ["Si", 0.6667, 0.8333, 0.2268], ["Si", 0.5, 1.0, 0.2268], ["Si", 0.6667, 0.3333, 0.2268], ["Si", 0.8333, 0.6667, 0.2268], ["Si", 0.8333, 0.1667, 0.2268], ["C", 0.1667, 0.6667, 0.241], ["C", 0.3333, 0.0, 0.241], ["C", 0.1667, 0.1667, 0.241], ["C", 0.3333, 0.5, 0.241], ["C", 0.5, 0.8333, 0.241], ["C", 0.5, 0.3333, 0.241], ["C", 0.6667, 0.6667, 0.241], ["C", 0.8333, 0.0, 0.241], ["C", 0.6667, 0.1667, 0.241], ["C", 0.8333, 0.5, 0.241], ["C", 0.0, 0.8333, 0.241], ["C", 0.0, 0.3333, 0.241], ["H", 0.1667, 0.6667, 0.2651], ["H", 0.3333, 0.0, 0.2651], ["H", 0.1667, 0.1667, 0.2651], ["H", 0.3333, 0.5, 0.2651], ["H", 0.5, 0.8333, 0.2651], ["H", 0.5, 0.3333, 0.2651], ["H", 0.6667, 0.6667, 0.2651], ["H", 0.8333, 0.0, 0.2651], ["H", 0.6667, 0.1667, 0.2651], ["H", 0.8333, 0.5, 0.2651], ["H", 0.0, 0.8333, 0.2651], ["H", 0.0, 0.3333, 0.2651], ["O", 0.8474, 0.177, 0.6534], ["Ca", 0.2376, 0.6023, 0.8115], ["O", 0.2016, 0.8635, 0.7602], ["Al", 0.1457, 0.6311, 0.6728], ["O", 0.6384, 0.6542, 0.9167], ["O", 0.522, 0.8433, 0.9202], ["Ca", 0.642, 0.5235, 0.6905], ["Al", 0.5121, 0.6784, 0.9396], ["O", 0.7325, 0.019, 0.7371], ["Al", 0.5042, 0.1593, 0.6787], ["Ca", 0.5981, 0.9195, 0.6909], ["O", 0.0018, 0.9863, 0.9631], ["Al", 0.5713, 0.5155, 0.8279], ["Al", 0.942, 0.5705, 0.7267], ["O", 0.1924, 0.3536, 0.9633], ["O", 0.3248, 0.532, 0.7663], ["O", 0.8882, 0.2683, 0.8078], ["Al", 0.6958, 0.0042, 0.9373], ["Ca", 0.2102, 0.3696, 0.875], ["Al", 0.0213, 0.2353, 0.8211], ["O", 0.3425, 0.1614, 0.6553], ["O", 0.838, 0.889, 0.8566], ["O", 0.6038, 0.7451, 0.7573], ["Al", 0.0063, 0.8236, 0.9492], ["O", 0.9623, 0.943, 0.7555], ["Al", 0.2413, 0.8502, 0.7202], ["O", 0.6603, 0.1456, 0.9199], ["O", 0.8876, 0.662, 0.7498], ["O", 0.6793, 0.8418, 0.6522], ["Ca", 0.8419, 0.7078, 0.8838], ["O", 0.9636, 0.8014, 0.8082], ["Al", 0.5771, 0.7814, 0.7952], ["O", 0.3466, 0.515, 0.9208], ["Al", 0.0786, 0.128, 0.766], ["O", 0.8407, 0.665, 0.962], ["O", 0.8237, 0.6862, 0.6545], ["O", 0.0313, 0.0883, 0.8058], ["O", 0.4368, 0.8283, 0.7973], ["O", 0.0235, 0.4903, 0.7477], ["O", 0.2708, 0.6147, 0.8608], ["O", 0.2222, 0.7078, 0.9174], ["O", 0.0978, 0.697, 0.7055], ["O", 0.1678, 0.7927, 0.6533], ["O", 0.0072, 0.8816, 0.9134], ["O", 0.7403, 0.4756, 0.9053], ["Al", 0.3673, 0.8646, 0.9325], ["Al", 0.8911, 0.9181, 0.8185], ["Al", 0.4916, 0.1702, 0.9397], ["O", 0.9447, 0.2786, 0.7008], ["Ca", 0.8566, 0.3592, 0.9278], ["O", 0.0696, 0.4498, 0.9042], ["Al", 0.9327, 0.6342, 0.8278], ["O", 0.8183, 0.1485, 0.9632], ["Al", 0.3371, 0.5156, 0.6756], ["O", 0.6452, 0.0051, 0.8645], ["O", 0.6591, 0.8397, 0.9636], ["O", 0.6615, 0.3107, 0.6549], ["O", 0.7819, 0.8292, 0.7054], ["O", 0.0474, 0.2677, 0.7581], ["O", 0.3138, 0.6488, 0.6533], ["O", 0.481, 0.3275, 0.9195], ["Al", 0.0106, 0.8112, 0.7691], ["Al", 0.386, 0.8964, 0.7674], ["O", 0.1701, 0.3409, 0.6532], ["O", 0.7478, 0.3091, 0.7623], ["Al", 0.7786, 0.8852, 0.742], ["O", 0.7453, 0.9311, 0.8023], ["O", 0.5117, 0.5109, 0.9638], ["O", 0.2676, 0.2189, 0.7658], ["O", 0.1365, 0.182, 0.7015], ["Al", 0.8327, 0.8442, 0.6691], ["O", 0.4905, 0.4126, 0.796], ["Al", 0.317, 0.3313, 0.9369], ["O", 0.4714, 0.4949, 0.6533], ["Al", 0.4284, 0.6531, 0.738], ["O", 0.9927, 0.4859, 0.6538], ["O", 0.1997, 0.5139, 0.7003], ["O", 0.652, 0.3361, 0.9619], ["Ca", 0.5054, 0.7003, 0.8736], ["O", 0.5185, 0.0743, 0.7641], ["O", 0.0355, 0.5029, 0.9624], ["Al", 0.1916, 0.535, 0.9367], ["O", 0.1723, 0.2055, 0.9139], ["O", 0.8435, 0.0271, 0.9123], ["O", 0.5716, 0.2229, 0.8645], ["O", 0.022, 0.6622, 0.8631], ["O", 0.3463, 0.1815, 0.9629], ["Al", 0.2844, 0.1639, 0.6945], ["O", 0.205, 0.373, 0.818], ["Al", 0.6833, 0.1493, 0.7411], ["Al", 0.9176, 0.3993, 0.7803], ["O", 0.3486, 0.6733, 0.9637], ["O", 0.3989, 0.0203, 0.9108], ["O", 0.5006, 0.0116, 0.6552], ["Ca", 0.5055, 0.2826, 0.7571], ["O", 0.7499, 0.5628, 0.8373], ["Al", 0.0798, 0.384, 0.7278], ["O", 0.4811, 0.0019, 0.9635], ["O", 0.647, 0.163, 0.7021], ["O", 0.8151, 0.4577, 0.7013], ["O", 0.0003, 0.5567, 0.8034], ["O", 0.3182, 0.0181, 0.7035], ["Al", 0.8163, 0.3153, 0.6805], ["O", 0.1662, 0.8382, 0.9639], ["O", 0.4724, 0.6044, 0.7042], ["O", 0.4694, 0.2885, 0.7039], ["O", 0.9816, 0.0108, 0.6545], ["O", 0.4868, 0.4492, 0.8634], ["O", 0.9747, 0.1908, 0.8591], ["Al", 0.0189, 0.1997, 0.6754], ["Al", 0.3157, 0.3817, 0.7862], ["Al", 0.1371, 0.618, 0.883], ["O", 0.3836, 0.8052, 0.7321], ["Al", 0.5595, 0.0829, 0.8862], ["O", 0.5354, 0.6594, 0.8241], ["Al", 0.8239, 0.0337, 0.8722], ["Al", 0.5755, 0.3706, 0.8823], ["Ca", 0.66, 0.1013, 0.8145], ["Al", 0.0158, 0.0473, 0.9229], ["Al", 0.6469, 0.5072, 0.9358]]}, "definitions": "The barrier for holes is the channel's valence edge less the insulator's, and that for electrons is the insulator's conduction edge less the channel's. By our own rule, the glass's valence edge passes over one filled level for every 20 anions, which in oxides usually puts it 0.2 to 0.7 eV under the highest, and with nitrogen can put it further. Its conduction edge passes over up to as many empty levels that are spread over fewer than ten atoms.", "run_times": ["r²SCAN and HSE06 on the channel's crystal (8 atoms): 8 s on 16 vCPUs (Intel Xeon).", "melt, quench and vibrations of the glass with PET-MAD, 6 runs (120 atoms): 2,624 to 3,227 s each on 4 vCPUs (AMD EPYC).", "r²SCAN relaxation of the glass in the DFT code, 6 runs (120 atoms): 98 to 275 s each on 16 vCPUs (AMD EPYC).", "levels of the glass in the DFT code, once with HSE06 and twice with dielectric-dependent PBE0, 6 runs (120 atoms): 168 to 495 s each on 16 vCPUs (AMD EPYC, Intel Xeon).", "melt and quench of the insulator on the channel with PET-MAD, 10 runs (288 atoms): 1,172 to 2,865 s each on 16 vCPUs (AMD EPYC).", "r²SCAN relaxation of the stack in the DFT code, 10 runs (384 atoms): 182 to 597 s each on 16 vCPUs (Intel Xeon)."]}